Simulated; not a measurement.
{"formula": "ZrCoRu2B", "space_group": "P4/mmm", "property": "relaxed structure and formation energy", "method": {"name": "r²SCAN", "program": "dft", "known_error": "On magnetic metals in our tests, it missed measured formation enthalpies by 0.08 eV per atom and volumes by 2% on average. Its competing phases and elements may have used any of our builds. Put on one zero, their energies agreed within 0.13 meV per atom in nine of ten, but about one magnetic run in fifty ended in another state."}, "notes": ["A learned potential took the relaxation's first steps, and DFT finished it. No distortion of lower symmetry was looked for, except any that an order of spins or orbitals brings, so the crystal may be unstable against one.", "The hull is built from a list of measured and predicted phases of these elements, in the same method. Most of those were relaxed by a learned potential and then loosely by DFT, which in a few left the potential's cell as it was.", "In our tests the cohesive energies of 22 transition metals missed by 0.4 eV per atom on average, and a compound carries its elements' errors in proportion.", "The states at the Fermi level are averaged over about 0.1 eV.", "Our list of phases has no other structure of this formula, so none was compared.", "r²SCAN puts the magnetic metals Cr, Fe and Co too low in energy beside many of their compounds, so one that has been made can seem unstable, most of all where that element is among its competing phases. In our tests, the formation energies of CoSb, Co₂P, Zr₂Co, HfCo₂, FeGe, FeSi and Cr₃Si lay about 0.1 to 0.2 eV per atom above measured ones, but those of Pt's alloys with Cr or Fe (CrPt₃, FePt, FePt₃ and Fe₃Pt) lay about as far below.", "r²SCAN can give a metal moments that are too large, or that the real one lacks, and can choose the wrong order."], "values": {"formation_energy_eV_per_atom": -0.457, "energy_above_hull_meV_per_atom": 49, "cohesive_energy_eV_per_atom": 6.3, "band_gap_eV": 0.0, "states_at_fermi_level_per_eV_per_atom": 0.42, "unenhanced_sommerfeld_coefficient_mJ_per_K2_per_mol_of_atoms": 0.98, "density_g_per_cm3": 9.16, "volume_Å3_per_atom": 13.17, "magnetic_order": "antiferromagnetic", "kind_of_order_is_decided_in_this_method": true, "net_moment_μB_per_formula_unit": 0.0, "dimensions_of_bonding": 3, "is_polar": false, "nearest_neighbours_Å": {"Co–B": 1.93, "Ru–B": 2.06, "Zr–Ru": 2.83}, "neighbours": {"Zr": "8 Ru at 2.83 Å and 4 Co at 2.92 Å [cuboctahedron]", "Co": "2 B at 1.93 Å (180° apart), 8 Ru at 2.83 Å and 4 Zr at 2.92 Å", "Ru": "2 B at 2.06 Å (180° apart), 4 Zr at 2.83 Å, 4 Co at 2.83 Å and 4 Ru at 2.92 Å", "B": "2 Co at 1.93 Å and 4 Ru at 2.06 Å [BCo₂Ru₄ octahedron]"}, "shortest_distances_of_other_pairs_Å": {"Zr–Zr": 3.86, "Co–Co": 3.86}, "lowest_mixture_of_other_formulas": [{"formula": "Zr3Ru5B2", "space_group": "P4/mbm", "share_of_atoms": 0.5, "formation_energy_eV_per_atom": -0.678, "structure_is_from": "Alexandria"}, {"formula": "Zr2Ru5B4", "space_group": "Pbam", "share_of_atoms": 0.275, "formation_energy_eV_per_atom": -0.605, "structure_is_by_analogy": true}, {"formula": "Co", "share_of_atoms": 0.2}, {"formula": "Ru", "share_of_atoms": 0.025}], "energy_above_that_mixture_meV_per_atom": 49}, "structure": {"cell": {"a": 4.127, "c": 3.865}, "sites": [["Zr", "1a", 0, 0, 0], ["Co", "1c", 0.5, 0.5, 0], ["Ru", "2e", 0, 0.5, 0.5], ["B", "1d", 0.5, 0.5, 0.5]], "relaxed_in": "r²SCAN", "before_relaxation": {"source": "a calculated one from the Alexandria database", "space_group": "P4/mmm", "cell": {"a": 4.139, "c": 3.893}, "sites": [["Zr", "1a", 0, 0, 0], ["Co", "1c", 0.5, 0.5, 0], ["Ru", "2e", 0, 0.5, 0.5], ["B", "1d", 0.5, 0.5, 0.5]]}}, "notes_on_the_results": {"notes": ["The formation energy is relative to ω-Zr (lower in r²SCAN than its usual form), ferromagnetic fcc Co (lower in r²SCAN than its usual form), hcp Ru and α-rhombohedral B."]}, "run_times": {"relaxation_and_ground_state": ["The learned potential PET-OMat, first guess at the structure, which DFT may not use (5 atoms): 9 s on 4 vCPUs (AMD EPYC).", "r²SCAN single point, 14 runs: from 7 s (5 atoms, 128 k-points, spin-polarised) to 29 s (10 atoms, 648 k-points, spin-polarised) on 4 vCPUs (AMD EPYC), summing to 3.7 min.", "r²SCAN relaxation, 2 runs (5 atoms, 588 k-points, spin-polarised): 18 s (5 steps) and 24 s (6 steps) on 4 vCPUs (AMD EPYC).", "r²SCAN relaxation (10 atoms, 300 k-points, spin-polarised, 4 steps): 12 s on 16 vCPUs (AMD EPYC).", "r²SCAN single point with band energies (10 atoms, 648 k-points, bands at 165 k-points, spin-polarised): 17 s on 16 vCPUs (AMD EPYC).", "Together these used 26 vCPU-minutes."]}}